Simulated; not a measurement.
{"formula": "VBO3", "space_group": "R-3c", "property": "vacancy", "of": {"defect": "V vacancy", "charge": 0}, "method": {"name": "r²SCAN+U (U = 1 eV on V) supercell, relaxed in a fixed cell", "program": "dft", "known_error": ""}, "notes": ["It is in a ferromagnetic supercell of 110 atoms that repeats every 10.1 Å.", "With a U, the energy of elemental V has a shift that is fitted to measured formation enthalpies.", "In the compound the chemical potential of V is at most its element's, and wherever it is lower, the vacancy costs less by as much.", "Only the neutral defect was calculated, though in a crystal with a gap a charged one may cost less.", "The remaining notes are on the crystal's structure and ground state.", "The measured crystal that matches it was made under high pressure, and may be only metastable at normal pressure.", "In our tests on oxides, the gap in r²SCAN with a U missed measured ones by 0.5 eV on average, and was about as often too wide as too narrow.", "r²SCAN+U can choose the wrong magnetic order, or give one to a crystal that really has none."], "structure": {"cell": {"a": 4.628, "c": 14.55}, "sites": [["V", "6b", 0, 0, 0], ["B", "6a", 0, 0, 0.25], ["O", "18e", 0.2976, 0, 0.25]], "relaxed_in": "r²SCAN+U (U = 1 eV on V)", "starting_structure": "a measured one from the Crystallography Open Database"}, "values": {"formation_energy_with_its_atom_put_in_its_element_eV": 7.05, "element_as": "V's fitted energy", "change_of_net_moment_muB": -5.0}, "ground_state": {"method": "r²SCAN+U", "program": "dft", "energy_above_hull_meV_per_atom": 0, "magnetic_order": "ferromagnetic"}, "notes_on_the_results": {"notes": ["Relaxing moves the nearest atoms: 6 O by 0.15 to 0.26 Å outwards.", "The crystal's gap in r²SCAN+U is 1.13 eV, and the vacancy leaves 2.0 electrons in it, about 0.3 eV above the valence band, and 6.0 empty states in it, about 0.7 eV above the valence band. Further filled levels lie up to about 0.2 eV above the valence band.", "If V's charge in the crystal is +3, as was assumed, its vacancy leaves three holes. A U can hold them on single atoms, so relaxations were started with them on chosen atoms, and with none chosen. In the lowest, they go mainly to 3 V at 3.6 Å from the empty site. The moment within those atoms' spheres is 0.9 μB, against 1.6 in the crystal. Of the three starts, two ended in that state. The start with none chosen ended with them partly on 2 V at 3.6 Å, 0.03 eV higher. No start put a lone hole on a single anion. Other placements may be lower.", "A learned potential (PET-OMat) gave DFT its first guess, and found no other low minimum by pushing the atoms around this vacancy. Four further starting structures for DFT had a new bond or two between the vacancy's anions, or one anion moved into the empty site. Those gave no clearly lower form. Also relaxed: the same site from a starting structure with bonded anions, 0.02 eV higher (its largest move is O's 0.29 Å and its highest filled level lies about 0.4 eV above the valence band)."]}, "run_times": {"this_property": ["The learned potential PET-OMat, relaxations of a supercell with a vacancy (109 atoms, 1 defect position): 1.8 min on 16 vCPUs (AMD EPYC).", "r²SCAN+U relaxation in a fixed cell, 17 runs (8 k-points, spin-polarised): from 2.9 min (109 atoms, 8 steps) to 13 min (109 atoms, 30 steps) on 16 vCPUs (AMD EPYC), summing to 1.7 h.", "r²SCAN+U single point (10 atoms, 88 k-points, spin-polarised): 15 s on 4 vCPUs (AMD EPYC).", "r²SCAN+U single point, 3 runs (spin-polarised): from 13 s (10 atoms, 297 k-points) to 3.5 min (109 atoms, 3×3×3 k-mesh) on 16 vCPUs (AMD EPYC), summing to 6.5 min.", "Together these used 30 vCPU-hours.", "Its runs, timed or not, include those on the perfect crystal, but not any shared ones behind its element's energy."]}}